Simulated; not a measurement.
{"formula": "EuClF", "space_group": "P4/nmm", "property": "refractive index and optical absorption", "method": {"name": "r²SCAN by independent particles, moved to HSE06's gap, without excitons, local fields, phonons or spin–orbit coupling", "program": "dft", "known_error": "We have no test on magnets, and in our tests on 54 other crystals with direct gaps over 1.2 eV, it missed the refractive index measured below the gap by 3% on average."}, "notes": ["The onsets share the error of HSE06's gap. In our tests on three rock-salt chalcogenides of divalent europium, HSE06's gap was 1 to 1.5 eV narrower than the measured one, and we have no test on its other compounds.", "The remaining notes are on the crystal's structure and ground state.", "A crystal with this formula and space group has been made, but this one began from another, predicted structure, and needn't have the same arrangement of atoms.", "r²SCAN can make the volume of a compound of divalent Eu 5% too small.", "r²SCAN puts europium's filled 4f states too high, so the real gap may be much wider than r²SCAN's.", "r²SCAN can choose the wrong magnetic order, or give one to a crystal that really has none."], "caution": "Some of these results are doubtful; see the notes after them.", "structure": {"origin_choice": 2, "cell": {"a": 4.551, "c": 6.276}, "sites": [["Eu", "2c", 0.25, 0.25, 0.297], ["Cl", "2a", 0.75, 0.25, 0], ["F", "2b", 0.75, 0.25, 0.5]], "relaxed_in": "r²SCAN", "starting_structure": "a calculated one from the Open Quantum Materials Database"}, "values": {"refractive_index_at_long_wavelengths": 1.73, "electronic_permittivity": 2.99, "refractive_index_at_589_nm": 1.77, "birefringence_at_long_wavelengths": 0.006, "birefringence_at_589_nm": 0.006, "abbe_number": 22, "onset_of_direct_absorption_at_1_per_μm_eV": 3.59, "onset_above_band_gap_eV": 0.53, "onset_of_direct_absorption_at_10_per_μm_eV": 3.83, "direct_absorption_at_589_nm_per_μm": 0, "efficiency_of_an_ideal_solar_cell_0.5_μm_thick_by_direct_absorption_percent": 1.2}, "ground_state": {"method": "r²SCAN", "program": "dft", "energy_above_hull_meV_per_atom": 182, "magnetic_order": "ferromagnetic"}, "notes_on_the_results": {"notes": ["Every transition is moved up by 2.26 eV, which makes the least direct gap 3.08 eV, as in HSE06. The band gap in HSE06 is 3.06 eV, and without phonons nothing is absorbed between the two.", "The transition across r²SCAN's least direct gap, at Γ, is forbidden or nearly so: its Kane energy 2|p|²/m is under 0.01 eV. No transition at that point up to 3.0 eV higher has a mean Kane energy of 1 eV.", "Direct absorption that is under 1 per μm, but can still matter in a thick piece, begins at the least direct gap of 3.08 eV.", "The polarisations' onsets lie close together: their spread, from where one reaches 1 per μm to where all do, is 0.02 eV.", "Up to 10 eV, the mean ε₂, smoothed by 0.1 eV, has peaks of 1.9 at 4.1 eV, 0.85 at 5.7 eV and 0.59 at 7.3 eV.", "Sunlight (AM1.5G) offers 1.5 mA/cm² above the band gap of 3.06 eV, of which a film 500 nm thick on a mirror, with no reflection at its front, absorbs 0.5. With only the radiative loss of a perfect absorber with that gap, a film's efficiency would be 1.2%. That is as uncertain as the absorption near the edge.", "The shift exceeds the gap that it corrects, so the strength of the absorption near the edge is uncertain. Where that absorption is strong, the index is uncertain too, even at long wavelengths. In a magnet one shift for all transitions is crude, and those within an ion's own shell, which colour many such crystals, are missing. r²SCAN misplaces the f levels of Eu, so the transitions from or to them are unreliable.", "The remaining notes are on the crystal's structure and ground state.", "The crystal lies 182 meV per atom above another structure of this formula, one from the Materials Project in space group P4/nmm too but with its atoms arranged differently."]}, "run_times": {"this_property": ["HSE06 single point (6 atoms, 64 k-points, spin-polarised): 13 s on 16 vCPUs (Intel Xeon).", "r²SCAN single point with independent-particle optics (6 atoms, 288 k-points, 144-point k-mesh for the optics, 88 bands, k·p interpolation between the k-points, spin-polarised): 67 s on 4 vCPUs (Intel Xeon).", "r²SCAN single point with independent-particle optics (6 atoms, 288 k-points, 1 k-point for the optics, 34 empty bands, spin-polarised): 58 s on 4 vCPUs (Intel Xeon).", "Together these used 12 vCPU-minutes."]}}